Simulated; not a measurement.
{"formula": "NaAlH4", "space_group": "Cmcm", "property": "refractive index and optical absorption", "method": {"name": "r²SCAN by independent particles, moved to HSE06's gap, without excitons, local fields, phonons or spin–orbit coupling", "program": "dft", "known_error": "In our tests on 54 crystals with direct gaps over 1.2 eV, it missed the refractive index measured below the gap by 3% on average, while Abbe numbers were about a quarter too high, and absorption near the edge was often only half the measured."}, "notes": ["The onsets share the error of HSE06's gap. In our tests on 19 crystals other than halides to which it gave over 6 eV, HSE06 missed the measured gap, mostly an edge of absorption, by 0.65 eV on average, and was usually too narrow.", "The remaining notes are on the crystal's structure and ground state.", "The gap in r²SCAN is typically 20 to 30% too narrow, by our tests."], "caution": "The crystal's structure or ground state is in some doubt; see the notes after the results.", "structure": {"cell": {"a": 7.028, "b": 6.398, "c": 6.996}, "sites": [["Na", "4c", 0, 0.1377, 0.25], ["Al", "4c", 0, 0.6463, 0.25], ["H", "8f", 0, 0.2006, 0.566], ["H", "8g", 0.1858, 0.4951, 0.25]], "relaxed_in": "r²SCAN", "starting_structure": "a calculated one from the Alexandria database"}, "values": {"refractive_index_at_long_wavelengths": 1.62, "electronic_permittivity": 2.61, "refractive_index_at_589_nm": 1.65, "refractive_index_at_589_nm_by_polarisation": {"along a": 1.64, "along b": 1.67, "along c": 1.63}, "birefringence_at_long_wavelengths": 0.032, "birefringence_at_589_nm": 0.035, "abbe_number": 28, "onset_of_direct_absorption_at_1_per_μm_eV": 6.49, "onset_above_band_gap_eV": 0.46, "onset_of_direct_absorption_at_10_per_μm_eV": 6.66, "direct_absorption_at_589_nm_per_μm": 0, "efficiency_of_an_ideal_solar_cell_0.5_μm_thick_by_direct_absorption_percent": 0.0}, "ground_state": {"method": "r²SCAN", "program": "dft", "energy_above_hull_meV_per_atom": 16, "magnetic_order": "none"}, "notes_on_the_results": {"notes": ["Every transition is moved up by 0.65 eV, which makes the least direct gap 6.19 eV, as in HSE06. The band gap in HSE06 is 6.03 eV, and without phonons nothing is absorbed between the two.", "The transition across r²SCAN's least direct gap, at Γ, is forbidden or nearly so: its Kane energy 2|p|²/m is under 0.01 eV. The first transition at that point whose mean Kane energy is 1 eV or more lies 0.49 eV higher.", "The polarisations' onsets lie close together: their spread, from where one reaches 1 per μm to where all do, is 0.04 eV.", "Up to 13 eV, the mean ε₂, smoothed by 0.1 eV, has a peak of 8.0 at 7.7 eV.", "The remaining notes are on the crystal's structure and ground state.", "The crystal lies 16 meV per atom above another structure of this formula, a measured one (COD 4031694) in space group I4_1/a."]}, "run_times": {"this_property": ["HSE06 single point with band energies (12 atoms, 32 k-points, bands at 1 k-point): 8 s on 16 vCPUs (Intel Xeon).", "r²SCAN single point with independent-particle optics (12 atoms, 108 k-points, 54 bands, k·p interpolation between the k-points): 40 s on 4 vCPUs (Intel Xeon).", "r²SCAN single point with independent-particle optics (12 atoms, 108 k-points, 1 k-point for the optics, 25 empty bands): 8 s on 4 vCPUs (Intel Xeon).", "Together these used 5.3 vCPU-minutes."]}}